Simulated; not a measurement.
{"formula": "BaMo3(BO3)4", "space_group": "C2", "property": "phonon spectrum", "method": {"name": "harmonic phonons by finite displacements in r²SCAN+U", "program": "The DFT code for the forces and phonopy 4.13 for the dynamical matrices, with our own scripts for the force constants, their interpolation and the sums", "known_error": "In our tests of r²SCAN on magnetic insulators, mostly with a U, the highest optical frequency at Γ, without any longitudinal shift, was typically 1% from the measured one and at worst 35% (17 crystals), and the entropy, which lacks the spins' part, up to 22% too low (4). Those tests had phonopy's usual interpolation, and not this one, which hasn't been tested against measurement. It's least sure for the softest sound waves, which it can make too stiff or too soft, and so for the displacements, above all in layers, chains or molecules."}, "notes": ["The force constants are from frozen waves at 6 distinct wavevectors, on a superlattice that is at least 12 Å across.", "The LO–TO splitting is from Born charges and ε∞ found by perturbation theory with PBEsol+U, on the crystal as relaxed in PBEsol+U, with a U of 4.38 eV on Mo, so the longitudinal modes and the highest frequency are less sure than the rest.", "The optical frequencies at Γ are without the shift of the longitudinal modes.", "The sums over the modes are given whether or not the crystal survives to each temperature, and leave out anharmonicity, thermal expansion and the spins' part.", "An instability between the calculated wavevectors could be missed, as could a weak one to a uniform strain.", "The Debye temperature is that of a Debye spectrum with the same mean frequency, and can lie far from the usual one, which rests on the sound waves.", "Wavevectors q are in the reciprocal axes of the conventional cell. After ≡ comes the shortest equivalent one.", "The remaining notes are on the crystal's structure and ground state.", "The gap in r²SCAN+U may be too narrow, but a U on Mo or W can also open a gap in a crystal that is really a metal.", "r²SCAN+U can choose the wrong magnetic order, or give one to a crystal that really has none.", "With a U, an order of the d orbitals can distort a crystal far more than it really does."], "caution": "Some of these results are doubtful; see the notes after them.", "values": {"has_imaginary_modes": false, "highest_frequency_cm-1": 1448, "optical_frequencies_at_gamma_cm-1": [46, 80, 86, 130, 135, 143, 147, 162, 164, 180, 194, 200, 212, 215, 223, 231, 251, 258, 265, 279, 294, 294, 322, 347, 363, 380, 385, 401, 412, 414, 420, 436, 456, 560, 582, 605, 624, 626, 658, 672, 677, 685, 717, 738, 741, 952, 956, 978, 1004, 1100, 1102, 1153, 1192, 1224, 1348, 1364, 1378], "highest_longitudinal_frequency_at_gamma_cm-1": 1448, "frequencies_at_zone_boundary_cm-1": {"q = (1/2, 1/2, 0)": [48, 72, 79, 82, 102, 112, 125, 135, 151, 165, 172, 179, 187, 200, 207, 211, 220, 227, 240, 254, 260, 266, 296, 301, 308, 329, 339, 377, 384, 390, 402, 413, 420, 426, 457, 467, 567, 582, 604, 621, 628, 665, 670, 676, 707, 712, 740, 749, 953, 957, 966, 997, 1100, 1148, 1160, 1226, 1250, 1360, 1364, 1400], "q = (0, 0, 1/2)": [53, 69, 79, 79, 106, 113, 125, 141, 149, 154, 167, 172, 183, 192, 210, 220, 222, 236, 236, 245, 252, 266, 286, 288, 303, 319, 357, 381, 384, 397, 403, 411, 424, 426, 446, 453, 563, 592, 593, 625, 628, 655, 667, 679, 702, 712, 740, 749, 952, 953, 975, 1000, 1106, 1109, 1192, 1196, 1215, 1357, 1386, 1414], "q = (1, 0, 0) ≡ (0, 1, 0)": [61, 74, 96, 111, 112, 118, 136, 136, 168, 170, 181, 184, 191, 208, 216, 222, 229, 232, 241, 248, 262, 283, 294, 310, 318, 324, 328, 372, 395, 397, 399, 408, 412, 447, 455, 483, 571, 583, 607, 615, 628, 663, 667, 677, 684, 730, 737, 748, 944, 957, 958, 994, 1097, 1150, 1196, 1219, 1298, 1345, 1368, 1417], "q = (1/2, 1/2, 1/2)": [65, 78, 99, 110, 115, 118, 133, 138, 160, 168, 182, 188, 194, 207, 212, 224, 227, 229, 238, 257, 267, 273, 283, 296, 314, 327, 334, 382, 394, 395, 410, 411, 423, 428, 448, 469, 572, 587, 598, 615, 630, 657, 664, 677, 687, 719, 743, 746, 951, 954, 963, 996, 1105, 1134, 1205, 1214, 1248, 1346, 1378, 1443], "q = (1, 0, 1/2)": [84, 93, 95, 105, 118, 126, 142, 154, 172, 172, 190, 190, 202, 210, 222, 236, 240, 248, 256, 258, 262, 276, 286, 286, 319, 328, 338, 393, 394, 398, 399, 411, 411, 456, 457, 480, 577, 586, 600, 616, 617, 660, 661, 667, 692, 708, 744, 751, 942, 954, 959, 992, 1101, 1146, 1212, 1260, 1268, 1353, 1393, 1402]}, "dispersion_cm-1": {"(ζ, 0, 0)": {"ζ = 0": [0, 0, 0, 52, 81, 86, 131, 135, 143, 147, 162, 164, 185, 194, 200, 212, 218, 224, 233, 257, 258, 265, 286, 294, 296, 322, 347, 363, 380, 394, 408, 414, 414, 436, 456, 474, 560, 582, 605, 624, 626, 658, 672, 677, 711, 717, 738, 759, 954, 956, 978, 1004, 1100, 1127, 1162, 1192, 1224, 1352, 1377, 1378], "ζ = 1/2*": [54, 75, 85, 96, 111, 120, 128, 139, 145, 152, 176, 183, 184, 194, 201, 219, 225, 232, 238, 247, 259, 274, 286, 296, 312, 325, 334, 376, 383, 397, 403, 412, 418, 437, 453, 474, 567, 583, 603, 617, 631, 665, 671, 675, 700, 719, 740, 755, 950, 958, 964, 997, 1098, 1150, 1168, 1207, 1256, 1359, 1362, 1395], "ζ = 1": [61, 74, 96, 111, 112, 118, 136, 136, 168, 170, 181, 184, 191, 208, 216, 222, 229, 232, 241, 248, 262, 283, 294, 310, 318, 324, 328, 372, 395, 397, 399, 408, 412, 447, 455, 483, 571, 583, 607, 615, 628, 663, 667, 677, 684, 730, 737, 748, 944, 957, 958, 994, 1097, 1150, 1196, 1219, 1298, 1345, 1368, 1417]}, "(0, ζ, 0)": {"ζ = 0": [0, 0, 0, 46, 80, 88, 130, 136, 143, 147, 163, 164, 180, 194, 201, 213, 215, 223, 231, 251, 259, 271, 279, 294, 300, 322, 349, 363, 385, 385, 401, 412, 420, 423, 456, 506, 560, 582, 606, 624, 627, 658, 672, 677, 685, 718, 738, 741, 952, 956, 980, 1004, 1102, 1127, 1153, 1211, 1284, 1348, 1364, 1428], "ζ = 1/2*": [39, 64, 76, 90, 93, 129, 135, 144, 151, 168, 169, 182, 187, 192, 202, 207, 216, 229, 240, 253, 256, 278, 283, 299, 304, 326, 340, 368, 388, 393, 401, 410, 417, 431, 464, 489, 566, 583, 606, 620, 628, 662, 672, 675, 684, 724, 737, 744, 948, 955, 968, 999, 1099, 1151, 1163, 1215, 1292, 1347, 1367, 1422], "ζ = 1": [61, 74, 96, 111, 112, 118, 136, 136, 168, 170, 181, 184, 191, 208, 216, 222, 229, 232, 241, 248, 262, 283, 294, 310, 318, 324, 328, 372, 395, 397, 399, 408, 412, 447, 455, 483, 571, 583, 607, 615, 628, 663, 667, 677, 684, 730, 737, 748, 944, 957, 958, 994, 1097, 1150, 1196, 1219, 1298, 1345, 1368, 1417]}, "(0, 0, ζ)": {"ζ = 0": [0, 0, 0, 53, 82, 86, 130, 135, 143, 147, 162, 164, 181, 194, 200, 212, 220, 225, 232, 252, 258, 265, 280, 294, 295, 325, 347, 364, 380, 394, 402, 414, 418, 436, 456, 461, 560, 582, 605, 624, 626, 658, 672, 679, 697, 717, 739, 748, 956, 956, 978, 1004, 1100, 1106, 1177, 1192, 1224, 1349, 1378, 1411], "ζ = 1/4*": [34, 38, 71, 85, 93, 108, 121, 131, 151, 157, 160, 173, 176, 181, 211, 215, 226, 229, 236, 244, 259, 263, 284, 289, 298, 322, 352, 372, 385, 393, 403, 413, 418, 438, 446, 460, 561, 585, 601, 624, 628, 657, 670, 679, 700, 714, 739, 749, 954, 954, 976, 1002, 1103, 1108, 1187, 1192, 1220, 1353, 1383, 1412], "ζ = 1/2": [53, 69, 79, 79, 106, 113, 125, 141, 149, 154, 167, 172, 183, 192, 210, 220, 222, 236, 236, 245, 252, 266, 286, 288, 303, 319, 357, 381, 384, 397, 403, 411, 424, 426, 446, 453, 563, 592, 593, 625, 628, 655, 667, 679, 702, 712, 740, 749, 952, 953, 975, 1000, 1106, 1109, 1192, 1196, 1215, 1357, 1386, 1414]}}, "density_of_states": {"bin_width_cm-1": 100, "percent_of_modes": [6, 17, 17, 10, 10, 4, 11, 5, 0, 6, 1, 4, 4, 3, 2]}, "mean_frequency_cm-1": 515, "mean_frequency_by_element_cm-1": {"Ba": 114, "Mo": 228, "B": 884, "O": 498}, "debye_temperature_of_the_mean_frequency_K": 989, "widest_gap_cm-1": 175, "branch_groups": [{"branches": 36, "range_cm-1": [0, 506], "kinetic_energy_percent": {"O": 61, "Mo": 24}}, {"branches": 5, "range_cm-1": [560, 633], "kinetic_energy_percent": {"O": 87, "B": 12}}, {"branches": 5, "range_cm-1": [655, 730], "kinetic_energy_percent": {"O": 61, "B": 37}}, {"branches": 2, "range_cm-1": [737, 767], "kinetic_energy_percent": {"B": 66, "O": 33}}, {"branches": 3, "range_cm-1": [942, 980], "kinetic_energy_percent": {"O": 91}}, {"branches": 1, "range_cm-1": [992, 1004], "kinetic_energy_percent": {"O": 96}}, {"branches": 5, "range_cm-1": [1097, 1298], "kinetic_energy_percent": {"B": 69, "O": 31}}, {"branches": 3, "range_cm-1": [1344, 1448], "kinetic_energy_percent": {"B": 71, "O": 29}}], "zero_point_energy_meV_per_atom": 95.9, "vibrational_free_energy_meV_per_atom": {"50 K": 96, "100 K": 94, "200 K": 87, "298 K": 73, "600 K": 1, "1000 K": -145}, "vibrational_entropy_J_per_K_mol_atoms": {"50 K": 1.0, "100 K": 3.9, "200 K": 10.4, "298 K": 16.0, "600 K": 29.2, "1000 K": 40.6}, "isochoric_heat_capacity_J_per_K_mol_atoms": {"50 K": 2.3, "100 K": 6.5, "200 K": 12.3, "298 K": 15.9, "600 K": 21.2, "1000 K": 23.4}, "isochoric_specific_heat_at_298_K_J_per_g_K": 0.483, "mean_on_site_force_constant_N_per_m": {"Ba": 143, "Mo": 385, "B": 595, "O": 330}, "rms_displacement_along_one_axis_at_298_K_Å": {"Ba": 0.085, "Mo": 0.062, "B": 0.074, "O": 0.091}, "rms_displacement_along_one_axis_at_0_K_Å": {"Ba": 0.037, "Mo": 0.032, "B": 0.052, "O": 0.058}, "rms_displacement_by_axis_at_298_K_Å": {"Ba": {"a": 0.085, "b": 0.081, "c": 0.088}, "Mo": {"a": 0.063, "b": 0.058, "c": 0.06}, "B": {"a": 0.076, "b": 0.069, "c": 0.072}, "O": {"a": 0.094, "b": 0.083, "c": 0.089}}}, "structure": {"cell": {"a": 7.881, "b": 9.833, "c": 6.368, "beta": 111.31}, "sites": [["Ba", "2a", 0, 0, 0], ["Mo", "2a", 0, 0.4409, 0], ["Mo", "4c", 0.2229, 0.7763, 0.5573], ["B", "2b", 0, 0.0587, 0.5], ["B", "2b", 0, 0.4984, 0.5], ["B", "4c", 0.2203, 0.7189, 0.0646], ["O", "2b", 0, 0.6378, 0.5], ["O", "2b", 0, 0.9166, 0.5], ["O", "4c", 0.0631, 0.4276, 0.354], ["O", "4c", 0.0894, 0.1226, 0.3826], ["O", "4c", 0.1797, 0.7887, 0.2196], ["O", "4c", 0.182, 0.5832, 0.0175], ["O", "4c", 0.1992, 0.2897, 0.07]], "relaxed_in": "r²SCAN+U (U = 2.7 eV on Mo)", "starting_structure": "a calculated one from the Alexandria database"}, "ground_state": {"method": "r²SCAN+U", "program": "dft", "energy_above_hull_meV_per_atom": 66, "magnetic_order": "antiferromagnetic"}, "notes_on_the_results": {"notes": ["For the interpolation, each force constant, apart from the dipoles' part, which is summed by Ewald's method, is shared among its pair's periodic images, with weights that fall as the seventh power of their distance, and the shares are then adjusted to meet Born and Huang's conditions of rotational invariance and zero stress. That leaves the modes at the superlattice's own wavevectors as they were calculated.", "The zone's boundary is listed only where a wave doubles the cell. The softest mode there has 58% of its kinetic energy on Ba, 20% on O and 20% on Mo. Ba moves furthest.", "The forces are those of its calculated antiferromagnetic order at 0 K.", "Its d or f orbitals are ordered, and how its modes split depends on which of their states the search found.", "The dispersion's lines are in the reciprocal axes of the conventional cell, and run from Γ up to the wave that doubles the primitive cell. A point with * is interpolated, which is least sure for the lowest branches, and can make a real mode imaginary, or an imaginary one real. At ζ = 0 the longitudinal modes have their shift for that direction.", "The remaining notes are on the crystal's structure and ground state.", "The crystal's relaxation began in space group R32 with 20 atoms in the primitive cell, and didn't keep that symmetry.", "Against the structure on which the magnetic orders were first compared, the lowest one's relaxation shifts atoms by up to 0.11 Å.", "A U works against bonds between atoms of Mo or W, and favours moments in their place. In this crystal, atoms of Mo or W have moments, and their polyhedra share edges or faces. Not all such neighbours really bond. But if these do, their moments, their couplings and the gap may be false, and a form with shorter bonds may be more stable. An oxide may also seem much more stable than it is: of 36 with such moments, the U lowered the energy above the hull in 28, and by over 100 meV per atom in 11."]}, "run_times": {"this_property": ["r²SCAN+U single point, 282 runs (spin-polarised): from 53 s (40 atoms, 144 k-points) to 6.3 min (80 atoms, 72 k-points) on 16 vCPUs, summing to 13 h.", "PBEsol+U single point, 3 runs (40 atoms, spin-polarised): from 9 s (24 k-points) to 26 s (96 k-points) on 16 vCPUs (AMD EPYC), summing to 49 s.", "PBEsol+U search for the lowest filling of the orbitals (40 atoms, 9 k-points, spin-polarised, light settings): 6.1 min on 4 vCPUs (Intel Xeon).", "PBEsol+U relaxation (40 atoms, 24 k-points, spin-polarised, 10 steps): 28 s on 16 vCPUs (AMD EPYC).", "PBEsol+U single point with band energies, 3 runs (40 atoms, 96 k-points, spin-polarised): from 32 s (bands at 16 k-points) to 77 s (bands at 78 k-points) on 16 vCPUs (AMD EPYC), summing to 2.5 min.", "PBEsol+U DFPT permittivity and Born charges with their ground state (40 atoms, 48 k-points, further k-points of its own for the field's response, spin-polarised): 2.0 min on 16 vCPUs (Intel Xeon).", "phonopy, phonon spectrum and thermal properties from given force constants (20 atoms): 6 s on 4 vCPUs (AMD EPYC).", "phonopy, phonon spectrum and thermal properties from given force constants (20 atoms): 52 s on 1 vCPU (Intel Xeon).", "phonopy, phonon density of states from given force constants (20 atoms): 17 s on 1 vCPU (Intel Xeon).", "phonopy, phonon dispersion from given force constants (20 atoms): 1 s on 1 vCPU (Intel Xeon).", "Together these used 212 vCPU-hours."]}}